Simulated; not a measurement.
{"formula": "Tb2ZrS5", "space_group": "Pnma", "property": "effective masses", "method": {"name": "r²SCAN without spin–orbit coupling or phonons, as the bare bands' conductivity masses, averaged over each edge's carriers at 300 K", "program": "Our DFT code and BoltzTraP2 26.3.1", "known_error": "We have no test with 4f electrons in the core, and in our tests against HSE06 with spin–orbit coupling, r²SCAN's mean masses were 8% off for the electrons of 12 semiconductors and 13% off for the holes of nine, which were mostly too light."}, "notes": ["A carrier's mass is the harmonic mean over directions.", "The distance to the next band is the least at one k-point, among the states within 0.1 eV of the edge.", "Real 4f levels, which are left out, can lie within the gap, and then take the place of a band edge.", "The remaining notes are on the crystal's structure and ground state.", "Tb is calculated as trivalent, with its 4f electrons held in the core, so their moment and levels are left out. Its PAW file is pslibrary's, regenerated with an added f projector that was set by agreement with VASP.", "The gap in r²SCAN is typically 20 to 30% too narrow, by our tests."], "structure": {"cell": {"a": 11.595, "b": 7.769, "c": 7.273}, "sites": [["Tb", "8d", 0.1787, 0.0024, 0.0218], ["Zr", "4c", 0.4938, 0.25, 0.0773], ["S", "4c", 0.208, 0.25, 0.3095], ["S", "4c", 0.318, 0.25, 0.8316], ["S", "4c", 0.4969, 0.25, 0.4488], ["S", "8d", 0.0941, 0.0366, 0.6604]], "relaxed_in": "r²SCAN", "starting_structure": "a calculated one from the Materials Project"}, "values": {"electron_mass_mₑ": 0.78, "electron_masses_by_direction_mₑ": {"along b": 0.49, "along c": 0.96, "along a": 1.3}, "electron_density_of_states_mass_mₑ": 0.81, "effective_density_of_conduction_states_at_300_K_per_cm3": 1.8e+19, "conduction_bottom_at": "Γ", "distance_to_the_next_conduction_band_eV": 0.33, "hole_mass_mₑ": 0.69, "hole_masses_by_direction_mₑ": {"along c": 0.5, "along b": 0.78, "along a": 0.94}, "hole_density_of_states_mass_mₑ": 0.66, "effective_density_of_valence_states_at_300_K_per_cm3": 1.3e+19, "valence_top_at": "Γ", "distance_to_the_next_valence_band_eV": 0.14}, "ground_state": {"method": "r²SCAN", "program": "our DFT code", "energy_above_hull_meV_per_atom": 0, "magnetic_order_without_4f_moments": "none"}, "run_times": {"this_property": ["Our DFT code, r²SCAN single point with band energies, 6 runs (32 atoms, 18 k-points): from 14 s (bands at 24 k-points) to 77 s (bands at 320 k-points) on 16 vCPUs (AMD EPYC), summing to 4.6 min.", "BoltzTraP2, band interpolation and Boltzmann transport (32 atoms, 5 bands, 438 irreducible k-points): 6 s on 4 vCPUs (Intel Xeon).", "Together these used 74 vCPU-minutes."]}}